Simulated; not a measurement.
{"formula": "C6H10ClNO", "space_group": "C2/c", "property": "relaxed structure and formation energy", "method": {"name": "r²SCAN+rVV10", "program": "dft", "known_error": "On molecular and organic crystals with hydrogen in our tests, none with a Hubbard U, it put 14 formation energies 0.1 eV per atom below their measured enthalpies, and made volumes 5% too small, on average. Its competing phases and elements may have used any of our builds. Put on one zero, their energies agreed within 0.13 meV per atom in nine of ten, but about one magnetic run in fifty ended in another state."}, "notes": ["The hull is built from a list of measured and predicted phases of these elements, in the same method. Most of those were relaxed by a learned potential and then loosely by DFT, which in a few left the potential's cell as it was.", "The formation energy leaves out zero-point energy, which matters with so much hydrogen, and in our tests those of compounds rich in N–H bonds lay 0.06 to 0.19 eV per atom below their measured enthalpies.", "The cohesive energy is relative to free atoms, and not to free molecules.", "An organic compound can lie far above the hull and still keep, since its bonds change only over high barriers.", "The groups are judged by their atoms' distances, and leave out bonds to metals.", "A label such as C1 counts that element's sites, in the structure's order.", "The formation energy is relative to graphite, H₂ molecules, O₂ molecules, N₂ molecules and Cl₂ molecules.", "Our list of phases has no other structure of this formula, so none was compared.", "In a crystal of molecules, the gap in r²SCAN+rVV10 was typically 35 to 45% narrower than by G₀W₀ in our tests."], "values": {"formation_energy_eV_per_atom": -0.278, "energy_above_hull_meV_per_atom": 181, "cohesive_energy_eV_per_atom": 4.41, "band_gap_eV": 4.41, "gap_is_direct": true, "least_direct_gap_eV": 4.41, "density_g_per_cm3": 1.43, "volume_Å3_per_atom": 9.05, "magnetic_order": "none", "covalent_groups_of_non_metals_per_formula_unit": {"C6H10ClNO": 1}, "dimensions_of_bonding": 0, "is_polar": false, "nearest_neighbours_Å": {"H–N": 1.03, "C–H": 1.09, "C–O": 1.25, "C–Cl": 1.82}, "neighbours": {"C1, C2 and C4": "2 H at 1.09 to 1.10 Å (106° apart) and 2 C at 1.52 Å (C–C–C 114 to 118°)", "C3": "2 H at 1.09 Å (107° apart), 1 N at 1.45 Å and 1 C at 1.52 Å (N–C–C 114°)", "C5": "1 H at 1.09 Å, 2 C at 1.52 Å (C–C–C 116°) and 1 Cl at 1.82 Å", "C6": "1 O at 1.25 Å, 1 N at 1.33 Å (O–C–N 120°) and 1 C at 1.52 Å", "H1, H2, H3, H4, H5, H6, H7, H8 and H9": "1 C at 1.09 to 1.10 Å", "H10": "1 N at 1.03 Å, facing 1 O at 1.73 Å (N–H···O 171°)", "O": "1 C at 1.25 Å", "N": "1 H at 1.03 Å and 2 C at 1.33 and 1.45 Å (C–N–C 128°)", "Cl": "1 C at 1.82 Å"}, "lowest_mixture_of_other_formulas": [{"formula": "NH4Cl", "space_group": "P-43m", "share_of_atoms": 0.316, "formation_energy_eV_per_atom": -0.706, "structure_is_from": "the Materials Project"}, {"formula": "CH4", "space_group": "I-43m", "share_of_atoms": 0.263, "formation_energy_eV_per_atom": -0.258, "structure_is_from": "the Materials Project"}, {"formula": "C", "share_of_atoms": 0.263}, {"formula": "H2O", "space_group": "R-3", "share_of_atoms": 0.158, "formation_energy_eV_per_atom": -1.067, "structure_is_from": "the Materials Project"}], "energy_above_that_mixture_meV_per_atom": 181}, "measured": ["Measured at an unlisted temperature: a = 18.776 Å, b = 7.344 Å, c = 11.109 Å and β = 103.65° (Wang et al., Acta Crystallographica E, 2010; COD 2224964). The relaxed volume is 7.6% smaller. In the measured cell, the relaxed fractional coordinates put every atom but H within 0.13 Å of its measured place, and every H within 0.29 Å. A measured place of H is often rough, above all where it was found with X-rays, which hardly see H and put it too near the atom that it is bonded to.", "Measured: volume 9.79 Å³/atom (293 K, diffraction)."], "structure": {"cell": {"a": 18.074, "b": 7.19, "c": 10.82, "beta": 102.02}, "sites": [["C", "8f", 0.0893, 0.2347, 0.3792], ["C", "8f", 0.1104, 0.0306, 0.4022], ["C", "8f", 0.1073, 0.038, 0.0342], ["C", "8f", 0.1403, 0.3742, 0.4624], ["C", "8f", 0.1471, 0.3608, 0.6046], ["C", "8f", 0.1909, 0.1942, 0.6691], ["H", "8f", 0.031, 0.2564, 0.3902], ["H", "8f", 0.0544, 0.0049, 0.56], ["H", "8f", 0.0714, 0.0543, 0.8338], ["H", "8f", 0.0899, 0.2697, 0.281], ["H", "8f", 0.1088, 0.1898, 0.0365], ["H", "8f", 0.1208, 0.5147, 0.4333], ["H", "8f", 0.1672, 0.0038, 0.3856], ["H", "8f", 0.1761, 0.483, 0.6508], ["H", "8f", 0.1981, 0.3643, 0.4464], ["H", "8f", 0.2053, 0.0802, 0.1794], ["O", "8f", 0.247, 0.2221, 0.7556], ["N", "8f", 0.1711, 0.0221, 0.6314], ["Cl", "8f", 0.0548, 0.3663, 0.6474]], "relaxed_in": "r²SCAN+rVV10", "before_relaxation": {"source": "a measured one from the Crystallography Open Database", "space_group": "C2/c", "cell": {"a": 18.776, "b": 7.344, "c": 11.109, "beta": 103.65}, "sites": [["C", "8f", 0.0871, 0.241, 0.3877], ["C", "8f", 0.1102, 0.0426, 0.4058], ["C", "8f", 0.1113, 0.0312, 0.0331], ["C", "8f", 0.1373, 0.3765, 0.4704], ["C", "8f", 0.147, 0.3574, 0.6099], ["C", "8f", 0.1919, 0.1952, 0.6698], ["H", "8f", 0.0383, 0.2529, 0.4022], ["H", "8f", 0.0668, 0.0064, 0.556], ["H", "8f", 0.0768, 0.0305, 0.8446], ["H", "8f", 0.084, 0.2736, 0.302], ["H", "8f", 0.1113, 0.1632, 0.0295], ["H", "8f", 0.1188, 0.4979, 0.4469], ["H", "8f", 0.1587, 0.0298, 0.3906], ["H", "8f", 0.1731, 0.4666, 0.6475], ["H", "8f", 0.1853, 0.368, 0.4525], ["H", "8f", 0.2035, 0.0567, 0.1645], ["O", "8f", 0.2462, 0.2227, 0.7548], ["N", "8f", 0.1742, 0.028, 0.6295], ["Cl", "8f", 0.0599, 0.356, 0.6525]]}}, "notes_on_the_results": {"notes": ["DFT reaches this structure both by itself and after a learned potential has taken the relaxation's first steps. No distortion of lower symmetry was looked for, except any that an order of spins or orbitals brings, so the crystal may be unstable against one.", "Its volume ends 8% smaller than in the measured structure from which it began. The calculation leaves out thermal and zero-point expansion.", "The strongest bonds, judged by their lengths, form separate C₆H₁₀ONCl groups, and the shortest contact between those is H–O at 1.73 Å. Between atoms other than H it is O–N at 2.75 Å.", "No moments survive from a start with parallel spins.", "The band gap is direct, at the zone-boundary point k = (1, 0, 0). Here k is in the reciprocal axes of the conventional cell."]}, "run_times": {"relaxation_and_ground_state": ["The learned potential PET-MAD, first guess at the structure, which DFT may not use (76 atoms): 25 s on 4 vCPUs (Intel Xeon).", "r²SCAN+rVV10 single point, 2 runs (76 atoms, 15 k-points, spin-polarised): 11 to 14 s each on 16 vCPUs (AMD EPYC).", "r²SCAN+rVV10 relaxation, 4 runs (76 atoms): from 12 s (12 k-points, 3 steps) to 29 s (15 k-points, 13 steps) on 16 vCPUs, summing to 85 s.", "r²SCAN+rVV10 single point with band energies, 2 runs (76 atoms, 16 k-points): 13 s (bands at 22 k-points) and 17 s (bands at 47 k-points) on 16 vCPUs (AMD EPYC).", "Together these used 39 vCPU-minutes."]}}